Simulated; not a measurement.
{"formula": "NaBa4Pu3O12", "space_group": "C2/m", "property": "effective masses", "method": {"name": "r²SCAN without spin–orbit coupling or phonons, as the bare bands' conductivity masses, averaged over each edge's carriers at 300 K", "program": "The DFT code and BoltzTraP2 26.3.1"}, "notes": ["A carrier's mass is the harmonic mean over directions.", "The distance to the next band is the least at one k-point, among the states within 0.1 eV of the edge.", "The moments are held in their order, which a real crystal may have lost at 300 K. Another order, even of nearly the same energy, can halve or double a heavy mass.", "Values are capped at 50 mₑ. A heavier mass is only rough, and the interpolation's noise can make it far too light.", "In reality an actinide's 5f bands are much changed by spin–orbit coupling and by correlation, which are left out, so the figures for any edge that is made of them are only a rough guide.", "The remaining notes are on the crystal's structure and ground state.", "A partly filled 5f shell has several states in r²SCAN, and a calculation can end in one that is up to 0.1 eV per atom above the lowest, with another gap and another ranking of the magnetic orders. An order of the 5f electrons can distort a crystal far more here than it really does: in our tests it strained a cubic one by 3.5%.", "r²SCAN puts the filled 5f levels of plutonium too high and the empty ones too low, so the real gap may be much wider than r²SCAN's, as it was by 1.5 to 2 eV in our tests of three dioxides.", "r²SCAN can choose the wrong magnetic order, or give one to a crystal that really has none."], "caution": "Some of these results are doubtful; see the notes after them.", "values": {"electron_mass_mₑ": 26, "electron_masses_by_direction_mₑ": {"normal to the ab plane": 16, "along b": 20, "along a": "over 50"}, "electron_density_of_states_mass_mₑ": 15, "effective_density_of_conduction_states_at_300_K_per_cm3": 1.4e+21, "distance_to_the_next_conduction_band_of_its_spin_eV": 0.0, "hole_mass_mₑ": 6.1, "hole_masses_by_direction_mₑ": {"along b": 3.6, "normal to the ab plane": 4.7, "along a": "over 50"}, "hole_density_of_states_mass_mₑ": 6.4, "effective_density_of_valence_states_at_300_K_per_cm3": 4.1e+20, "distance_to_the_next_valence_band_of_its_spin_eV": 0.13}, "structure": {"cell": {"a": 8.629, "b": 12.386, "c": 7.503, "beta": 125}, "sites": [["Na", "2a", 0, 0, 0], ["Ba", "2c", 0, 0, 0.5], ["Ba", "2d", 0, 0.5, 0.5], ["Ba", "4e", 0.25, 0.25, 0], ["Pu", "2b", 0, 0.5, 0], ["Pu", "4f", 0.25, 0.25, 0.5], ["O", "4h", 0, 0.2858, 0.5], ["O", "4i", 0.302, 0, 0.0556], ["O", "8j", 0.1045, 0.1381, 0.2703], ["O", "8j", 0.1614, 0.373, 0.2476]], "relaxed_in": "r²SCAN", "starting_structure": "a calculated one from the Alexandria database"}, "ground_state": {"method": "r²SCAN", "program": "dft", "energy_above_hull_meV_per_atom": 0, "magnetic_order": "antiferromagnetic", "kind_of_order_is_decided_in_this_method": false}, "notes_on_the_results": {"notes": ["Electrons: 15.7 mₑ normal to the ab plane, 20.5 along b and 1300 along a, with a harmonic mean of 26.5. Their density-of-states mass, with all bands and valleys, is 14.6 mₑ. At the edge's own wavevector, the next band of its spin lies 0.03 eV higher. Among the states within 0.1 eV of the edge, that vertical distance falls to zero.", "Holes: 3.61 mₑ along b, 4.72 normal to the ab plane and 1200 along a, with a harmonic mean of 6.12. Their density-of-states mass, with all bands and valleys, is 6.45 mₑ. At the edge's own wavevector, the next band of its spin lies 0.24 eV lower. Among the states within 0.1 eV of the edge, that vertical distance falls to about 0.13 eV.", "The gap of these bands, 0.99 eV, is well under HSE06's, 2.74, so their edges may be other states than the real ones, or have other shapes.", "The magnetic cell is twice as large as the crystal's primitive cell. That folds the bands, so the next band can be the same one, brought from another wavevector.", "The remaining notes are on the crystal's structure and ground state.", "The crystal's relaxation began in space group Im-3m with 20 atoms in the primitive cell, and didn't keep that symmetry.", "The ground state's moments on plutonium are the spins alone, without the orbital moments that spin–orbit coupling brings. The real moments on plutonium, and their order, may be quite different, or they may vanish.", "The magnetic order is undecided, since the lowest states are too close to rank with confidence.", "The gap depends on the order: in r²SCAN and on the same k-points, another state, with a net moment of 3.0 μB per formula unit, has a gap that is 0.09 eV narrower."], "on_the_method": {"known_error": "We have no test on magnets or on bands as narrow as its electrons' and holes', whose masses depend strongly on the functional, and whose real carriers often hop as small polarons."}}, "run_times": {"this_property": ["r²SCAN single point with band energies, 8 runs (40 atoms, 54 k-points, spin-polarised): from 1.9 min (bands at 29 k-points) to 11 min (bands at 160 k-points) on 16 vCPUs, summing to 54 min.", "BoltzTraP2, band interpolation and Boltzmann transport (40 atoms, 20 bands, 245 irreducible k-points): 5 s on 4 vCPUs (AMD EPYC).", "Together these used 14 vCPU-hours."]}}